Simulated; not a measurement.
{"material": "amorphous Al₀.₈La₀.₂O₁.₂₉N₀.₁₄ on GaN", "family": "amorphous insulators on GaN and silicon carbide", "design": {"channel": "GaN", "host": "Al", "guest": "La", "share": 0.2, "nitrogen": 0.1}, "what": "one periodic stack of amorphous Al₀.₈La₀.₂O₁.₂₉N₀.₁₄ and GaN(0001), with two interfaces", "formula": "Al40Ga120La10H18N128O72", "method": "Quenched from the melt with the learned potential PET-MAD, and partly relaxed in r²SCAN with the channel's inner planes held. The barriers use this stack's line-up, HSE06 edges for the channel, and dielectric-dependent PBE0 edges for the vibrating glass. The channel is two mirrored halves, whose backs are capped with hydrogen and face each other across a gap.", "check_against_measurements": {"summary": "Barriers for holes were compared with 18 photoemission values from three groups, mostly of simple oxides on GaN. A change of insulator within one group's values was 0.63 eV off, against 1.03 eV for predicting no change, but among the metal oxides alone it was hardly better than predicting no change. Barriers for electrons failed the same check (1.6 eV off, no better than no change), and oxynitrides, the interface's own dipole and the other properties are unchecked.", "properties": {"barrier for holes": {"bar": "missed, with an error in a change of 0.63 eV, where 0.5 was allowed and predicting no change gives 1.03", "least_change_taken_as_resolved": "0.65 eV"}}, "failed": {"barrier for electrons": "an error in a change of 1.63 eV, against a bar of 0.50 and 1.60 for predicting no change"}}, "known_limit": "Against 12 measured cases on GaN and SiC, ten of this method's conduction edges were within about 0.8 eV, as often high as low. MgO's was about 3 eV too low, and that of an oxide of Al and Ti 1.5 eV too high. So a change in the barrier for electrons between insulators was no better than predicting none.", "caveats": ["By our own rule, a cell is partly crystallised if its cations' strongest Bragg peak is over half a perfect crystal's. Glassy ones have 0.15 to 0.4 of it, and some lie between.", "The hybrid's gaps of these glasses can miss those of real films by about 2 eV either way. Silica's is 9.9 eV against a measured 8.9 (Afanas'ev and Stesmans, 2000), and MgO's barriers on GaN are 2.3 eV for holes and 0.1 for electrons, against a measured 1.2 and 2.8 (Supardan and colleagues, 2019)."], "against_photoemission": "This very pair wasn't compared. In the check's Al₂O₃ on GaN, the insulator's conduction edge over the channel's valence edge is 0.13 eV above the median of 3 series of measurements (whose values span 0.8 eV), and the barrier for holes is within 0.1 eV of the median of 2 series of measurements (whose values span 0.8 eV). Nitrogen moves the valence edge, and this design may miss by another amount.", "quench_ps": 13.8, "partly_crystallised": false, "strongest_bragg_peak_of_the_cations": 0.207, "barriers_ev": {"electrons": 1.505, "holes": 1.38}, "r2scan_gap_at_one_k_point_ev": 2.077, "largest_force_left_ev_angstrom": 0.102, "structure_from_learned_potential": {"lattice_angstrom": [[9.567, 5.524, 0.0], [-9.567, 5.524, 0.0], [0.0, 0.0, 45.477]], "sites_fractional": [["Ga", 0.0079, 0.4967, 0.6169], ["Ga", 0.1659, 0.8342, 0.616], ["Ga", 0.0002, 0.9924, 0.6172], ["Ga", 0.1664, 0.3234, 0.6155], ["Ga", 0.3337, 0.6677, 0.6126], ["Ga", 0.34, 0.1655, 0.6161], ["Ga", 0.504, 0.5027, 0.6177], ["Ga", 0.6685, 0.8276, 0.6139], ["Ga", 0.5049, 0.995, 0.6177], ["Ga", 0.666, 0.3268, 0.6175], ["Ga", 0.8356, 0.6555, 0.618], ["Ga", 0.8332, 0.1592, 0.6168], ["N", 0.1654, 0.6668, 0.6019], ["N", 0.3401, 0.9979, 0.6032], ["N", 0.1692, 0.1585, 0.6028], ["N", 0.3327, 0.4955, 0.6031], ["N", 0.5046, 0.8335, 0.6011], ["N", 0.504, 0.3365, 0.6032], ["N", 0.6707, 0.6615, 0.6026], ["N", 0.8364, 0.9955, 0.6024], ["N", 0.6681, 0.1611, 0.603], ["N", 0.8367, 0.4898, 0.6034], ["N", 0.9961, 0.8262, 0.6025], ["N", 0.0003, 0.3261, 0.6029], ["Ga", 0.1655, 0.6667, 0.5592], ["Ga", 0.3347, 0.9997, 0.56], ["Ga", 0.1668, 0.1651, 0.5597], ["Ga", 0.3336, 0.4988, 0.5597], ["Ga", 0.5012, 0.8348, 0.5588], ["Ga", 0.501, 0.3343, 0.5601], ["Ga", 0.6675, 0.6654, 0.5597], ["Ga", 0.8343, 1.0, 0.5596], ["Ga", 0.6667, 0.1659, 0.56], ["Ga", 0.8337, 0.4985, 0.5603], ["Ga", 0.9988, 0.8322, 0.5599], ["Ga", 0.9995, 0.3324, 0.5598], ["N", 0.0, 0.5, 0.5458], ["N", 0.1667, 0.8333, 0.5458], ["N", 0.0, 0.0, 0.5458], ["N", 0.1667, 0.3333, 0.5458], ["N", 0.3333, 0.6667, 0.5458], ["N", 0.3333, 0.1667, 0.5458], ["N", 0.5, 0.5, 0.5458], ["N", 0.6667, 0.8333, 0.5458], ["N", 0.5, 0.0, 0.5458], ["N", 0.6667, 0.3333, 0.5458], ["N", 0.8333, 0.6667, 0.5458], ["N", 0.8333, 0.1667, 0.5458], ["Ga", 0.0, 0.5, 0.5027], ["Ga", 0.1667, 0.8333, 0.5027], ["Ga", 0.0, 0.0, 0.5027], ["Ga", 0.1667, 0.3333, 0.5027], ["Ga", 0.3333, 0.6667, 0.5027], ["Ga", 0.3333, 0.1667, 0.5027], ["Ga", 0.5, 0.5, 0.5027], ["Ga", 0.6667, 0.8333, 0.5027], ["Ga", 0.5, 0.0, 0.5027], ["Ga", 0.6667, 0.3333, 0.5027], ["Ga", 0.8333, 0.6667, 0.5027], ["Ga", 0.8333, 0.1667, 0.5027], ["N", 0.1667, 0.6667, 0.4887], ["N", 0.3333, 1.0, 0.4887], ["N", 0.1667, 0.1667, 0.4887], ["N", 0.3333, 0.5, 0.4887], ["N", 0.5, 0.8333, 0.4887], ["N", 0.5, 0.3333, 0.4887], ["N", 0.6667, 0.6667, 0.4887], ["N", 0.8333, 1.0, 0.4887], ["N", 0.6667, 0.1667, 0.4887], ["N", 0.8333, 0.5, 0.4887], ["N", 0.0, 0.8333, 0.4887], ["N", 1.0, 0.3333, 0.4887], ["Ga", 0.1667, 0.6667, 0.4456], ["Ga", 0.3333, 1.0, 0.4456], ["Ga", 0.1667, 0.1667, 0.4456], ["Ga", 0.3333, 0.5, 0.4456], ["Ga", 0.5, 0.8333, 0.4456], ["Ga", 0.5, 0.3333, 0.4456], ["Ga", 0.6667, 0.6667, 0.4456], ["Ga", 0.8333, 1.0, 0.4456], ["Ga", 0.6667, 0.1667, 0.4456], ["Ga", 0.8333, 0.5, 0.4456], ["Ga", 0.0, 0.8333, 0.4456], ["Ga", 1.0, 0.3333, 0.4456], ["N", 0.0, 0.5, 0.4316], ["N", 0.1667, 0.8333, 0.4316], ["N", 0.0, 0.0, 0.4316], ["N", 0.1667, 0.3333, 0.4316], ["N", 0.3333, 0.6667, 0.4316], ["N", 0.3333, 0.1667, 0.4316], ["N", 0.5, 0.5, 0.4316], ["N", 0.6667, 0.8333, 0.4316], ["N", 0.5, 0.0, 0.4316], ["N", 0.6667, 0.3333, 0.4316], ["N", 0.8333, 0.6667, 0.4316], ["N", 0.8333, 0.1667, 0.4316], ["Ga", 0.0, 0.5, 0.3885], ["Ga", 0.1667, 0.8333, 0.3885], ["Ga", 0.0, 0.0, 0.3885], ["Ga", 0.1667, 0.3333, 0.3885], ["Ga", 0.3333, 0.6667, 0.3885], ["Ga", 0.3333, 0.1667, 0.3885], ["Ga", 0.5, 0.5, 0.3885], ["Ga", 0.6667, 0.8333, 0.3885], ["Ga", 0.5, 0.0, 0.3885], ["Ga", 0.6667, 0.3333, 0.3885], ["Ga", 0.8333, 0.6667, 0.3885], ["Ga", 0.8333, 0.1667, 0.3885], ["N", 0.1667, 0.6667, 0.3745], ["N", 0.3333, 1.0, 0.3745], ["N", 0.1667, 0.1667, 0.3745], ["N", 0.3333, 0.5, 0.3745], ["N", 0.5, 0.8333, 0.3745], ["N", 0.5, 0.3333, 0.3745], ["N", 0.6667, 0.6667, 0.3745], ["N", 0.8333, 1.0, 0.3745], ["N", 0.6667, 0.1667, 0.3745], ["N", 0.8333, 0.5, 0.3745], ["N", 0.0, 0.8333, 0.3745], ["N", 1.0, 0.3333, 0.3745], ["H", 0.3333, 1.0, 0.352], ["H", 0.1667, 0.1667, 0.352], ["H", 0.3333, 0.5, 0.352], ["H", 0.5, 0.8333, 0.352], ["H", 0.6667, 0.6667, 0.352], ["H", 0.6667, 0.1667, 0.352], ["H", 0.8333, 0.5, 0.352], ["H", 0.0, 0.8333, 0.352], ["H", 1.0, 0.3333, 0.352], ["Ga", 0.0003, 0.5034, 0.003], ["Ga", 0.169, 0.8384, 0.0037], ["Ga", 0.997, 0.0007, 0.0019], ["Ga", 0.1732, 0.3356, 0.0012], ["Ga", 0.3323, 0.664, 0.998], ["Ga", 0.3366, 0.1668, 0.0018], ["Ga", 0.5075, 0.5029, 0.9982], ["Ga", 0.6703, 0.8477, 0.9982], ["Ga", 0.4982, 0.997, 0.9984], ["Ga", 0.6686, 0.3323, 0.9989], ["Ga", 0.8357, 0.6677, 0.0013], ["Ga", 0.8448, 0.1754, 0.998], ["N", 0.1696, 0.6683, 0.0148], ["N", 0.3377, 0.0029, 0.0154], ["N", 0.167, 0.1656, 0.0146], ["N", 0.3402, 0.5029, 0.0133], ["N", 0.4971, 0.8296, 0.013], ["N", 0.5052, 0.3359, 0.0141], ["N", 0.6688, 0.6753, 0.0121], ["N", 0.8348, 0.0075, 0.015], ["N", 0.6699, 0.1648, 0.0122], ["N", 0.8318, 0.4998, 0.0151], ["N", 0.0, 0.8361, 0.0155], ["N", 0.008, 0.3397, 0.0147], ["Ga", 0.1679, 0.6665, 0.0575], ["Ga", 0.335, 0.0009, 0.0577], ["Ga", 0.1666, 0.1662, 0.0575], ["Ga", 0.335, 0.5013, 0.0566], ["Ga", 0.4995, 0.8326, 0.0562], ["Ga", 0.5016, 0.3343, 0.0569], ["Ga", 0.6662, 0.6682, 0.0561], ["Ga", 0.8328, 0.001, 0.0573], ["Ga", 0.6672, 0.1662, 0.0558], ["Ga", 0.8324, 0.4994, 0.0576], ["Ga", 0.9995, 0.8336, 0.0579], ["Ga", 0.0005, 0.3332, 0.0574], ["N", 0.0, 0.5, 0.0712], ["N", 0.1667, 0.8333, 0.0712], ["N", 0.0, 0.0, 0.0712], ["N", 0.1667, 0.3333, 0.0712], ["N", 0.3333, 0.6667, 0.0712], ["N", 0.3333, 0.1667, 0.0712], ["N", 0.5, 0.5, 0.0712], ["N", 0.6667, 0.8333, 0.0712], ["N", 0.5, 0.0, 0.0712], ["N", 0.6667, 0.3333, 0.0712], ["N", 0.8333, 0.6667, 0.0712], ["N", 0.8333, 0.1667, 0.0712], ["Ga", 0.0, 0.5, 0.1142], ["Ga", 0.1667, 0.8333, 0.1142], ["Ga", 0.0, 0.0, 0.1142], ["Ga", 0.1667, 0.3333, 0.1142], ["Ga", 0.3333, 0.6667, 0.1142], ["Ga", 0.3333, 0.1667, 0.1142], ["Ga", 0.5, 0.5, 0.1142], ["Ga", 0.6667, 0.8333, 0.1142], ["Ga", 0.5, 0.0, 0.1142], ["Ga", 0.6667, 0.3333, 0.1142], ["Ga", 0.8333, 0.6667, 0.1142], ["Ga", 0.8333, 0.1667, 0.1142], ["N", 0.1667, 0.6667, 0.1283], ["N", 0.3333, 1.0, 0.1283], ["N", 0.1667, 0.1667, 0.1283], ["N", 0.3333, 0.5, 0.1283], ["N", 0.5, 0.8333, 0.1283], ["N", 0.5, 0.3333, 0.1283], ["N", 0.6667, 0.6667, 0.1283], ["N", 0.8333, 1.0, 0.1283], ["N", 0.6667, 0.1667, 0.1283], ["N", 0.8333, 0.5, 0.1283], ["N", 0.0, 0.8333, 0.1283], ["N", 1.0, 0.3333, 0.1283], ["Ga", 0.1667, 0.6667, 0.1713], ["Ga", 0.3333, 1.0, 0.1713], ["Ga", 0.1667, 0.1667, 0.1713], ["Ga", 0.3333, 0.5, 0.1713], ["Ga", 0.5, 0.8333, 0.1713], ["Ga", 0.5, 0.3333, 0.1713], ["Ga", 0.6667, 0.6667, 0.1713], ["Ga", 0.8333, 1.0, 0.1713], ["Ga", 0.6667, 0.1667, 0.1713], ["Ga", 0.8333, 0.5, 0.1713], ["Ga", 0.0, 0.8333, 0.1713], ["Ga", 1.0, 0.3333, 0.1713], ["N", 0.0, 0.5, 0.1854], ["N", 0.1667, 0.8333, 0.1854], ["N", 0.0, 0.0, 0.1854], ["N", 0.1667, 0.3333, 0.1854], ["N", 0.3333, 0.6667, 0.1854], ["N", 0.3333, 0.1667, 0.1854], ["N", 0.5, 0.5, 0.1854], ["N", 0.6667, 0.8333, 0.1854], ["N", 0.5, 0.0, 0.1854], ["N", 0.6667, 0.3333, 0.1854], ["N", 0.8333, 0.6667, 0.1854], ["N", 0.8333, 0.1667, 0.1854], ["Ga", 0.0, 0.5, 0.2284], ["Ga", 0.1667, 0.8333, 0.2284], ["Ga", 0.0, 0.0, 0.2284], ["Ga", 0.1667, 0.3333, 0.2284], ["Ga", 0.3333, 0.6667, 0.2284], ["Ga", 0.3333, 0.1667, 0.2284], ["Ga", 0.5, 0.5, 0.2284], ["Ga", 0.6667, 0.8333, 0.2284], ["Ga", 0.5, 0.0, 0.2284], ["Ga", 0.6667, 0.3333, 0.2284], ["Ga", 0.8333, 0.6667, 0.2284], ["Ga", 0.8333, 0.1667, 0.2284], ["N", 0.1667, 0.6667, 0.2425], ["N", 0.3333, 1.0, 0.2425], ["N", 0.1667, 0.1667, 0.2425], ["N", 0.3333, 0.5, 0.2425], ["N", 0.5, 0.8333, 0.2425], ["N", 0.5, 0.3333, 0.2425], ["N", 0.6667, 0.6667, 0.2425], ["N", 0.8333, 1.0, 0.2425], ["N", 0.6667, 0.1667, 0.2425], ["N", 0.8333, 0.5, 0.2425], ["N", 0.0, 0.8333, 0.2425], ["N", 1.0, 0.3333, 0.2425], ["H", 0.3333, 1.0, 0.2649], ["H", 0.1667, 0.1667, 0.2649], ["H", 0.3333, 0.5, 0.2649], ["H", 0.5, 0.8333, 0.2649], ["H", 0.6667, 0.6667, 0.2649], ["H", 0.6667, 0.1667, 0.2649], ["H", 0.8333, 0.5, 0.2649], ["H", 0.0, 0.8333, 0.2649], ["H", 1.0, 0.3333, 0.2649], ["O", 0.7034, 0.3409, 0.9588], ["O", 0.2011, 0.723, 0.9136], ["O", 0.0479, 0.8714, 0.9171], ["Al", 0.0651, 0.9041, 0.8345], ["Al", 0.3041, 0.6274, 0.916], ["Al", 0.9051, 0.0749, 0.8814], ["Al", 0.8577, 0.3518, 0.946], ["O", 0.1565, 0.8252, 0.9638], ["O", 0.4416, 0.4515, 0.7886], ["La", 0.7651, 0.7221, 0.6903], ["Al", 0.4958, 0.8247, 0.7382], ["Al", 0.3537, 0.3232, 0.946], ["N", 0.8057, 0.3148, 0.7422], ["Al", 0.4809, 0.5248, 0.8241], ["O", 0.502, 0.5334, 0.6593], ["O", 0.371, 0.8783, 0.735], ["O", 0.4166, 0.3694, 0.8439], ["Al", 0.4902, 0.1392, 0.6762], ["Al", 0.6541, 0.9786, 0.793], ["N", 0.5506, 0.2035, 0.7149], ["O", 0.8165, 0.9914, 0.7008], ["O", 0.3135, 0.6441, 0.877], ["O", 0.418, 0.6539, 0.7572], ["N", 0.9165, 0.2332, 0.8633], ["N", 0.9149, 0.9207, 0.8589], ["Al", 0.3982, 0.9578, 0.821], ["O", 0.5064, 0.4728, 0.9578], ["O", 0.0005, 0.7196, 0.7631], ["O", 0.6621, 0.6598, 0.8223], ["O", 0.1142, 0.8409, 0.8657], ["O", 0.9986, 0.9921, 0.6583], ["O", 0.2062, 0.3282, 0.9607], ["Al", 0.3829, 0.0527, 0.7359], ["O", 0.6428, 0.2862, 0.6573], ["Al", 0.1091, 0.7453, 0.7928], ["Al", 0.6423, 0.3768, 0.738], ["O", 0.8422, 0.671, 0.9611], ["O", 0.7862, 0.7765, 0.9134], ["La", 0.7641, 0.6351, 0.7796], ["La", 0.0346, 0.402, 0.754], ["N", 0.8128, 0.3973, 0.8267], ["O", 0.764, 0.7838, 0.7435], ["Al", 0.1405, 0.6719, 0.9501], ["Al", 0.8888, 0.2772, 0.8259], ["O", 0.6346, 0.3799, 0.7779], ["Al", 0.9734, 0.6702, 0.7269], ["N", 0.9014, 0.2182, 0.9564], ["O", 0.6848, 0.9243, 0.9597], ["O", 0.3398, 0.1704, 0.9614], ["Al", 0.0009, 0.4041, 0.8847], ["Al", 0.6697, 0.9639, 0.675], ["Al", 0.4347, 0.7521, 0.8499], ["O", 0.5012, 0.008, 0.9057], ["O", 0.046, 0.4927, 0.6571], ["O", 0.9693, 0.7159, 0.819], ["O", 0.1496, 0.2955, 0.6565], ["La", 0.7059, 0.5088, 0.9217], ["N", 0.4819, 0.8623, 0.8066], ["O", 0.6096, 0.807, 0.8622], ["O", 0.6454, 0.8145, 0.6547], ["Al", 0.1261, 0.9647, 0.682], ["Al", 0.6589, 0.269, 0.8042], ["O", 0.4992, 0.1458, 0.8267], ["O", 0.5058, 0.109, 0.7692], ["Al", 0.9441, 0.8053, 0.8855], ["O", 0.0969, 0.0533, 0.8118], ["O", 0.1187, 0.117, 0.7023], ["O", 0.7277, 0.1503, 0.8064], ["Al", 0.808, 0.958, 0.7395], ["O", 0.3529, 0.8592, 0.8539], ["Al", 0.6181, 0.7359, 0.8987], ["O", 0.8226, 0.6165, 0.6572], ["Al", 0.6502, 0.1451, 0.7449], ["Al", 0.5586, 0.9264, 0.9327], ["Al", 0.1972, 0.73, 0.8739], ["O", 0.0501, 0.5599, 0.8628], ["O", 0.3489, 0.7009, 0.6519], ["O", 0.5674, 0.3171, 0.89], ["O", 0.3673, 0.1779, 0.6564], ["O", 0.7884, 0.5451, 0.7232], ["O", 0.9471, 0.9754, 0.9619], ["Al", 0.0767, 0.2874, 0.9347], ["Al", 0.3582, 0.6875, 0.7925], ["O", 0.2777, 0.6346, 0.9576], ["La", 0.2502, 0.7694, 0.6894], ["O", 0.2687, 0.1091, 0.7519], ["O", 0.3822, 0.6078, 0.8239], ["O", 0.5278, 0.003, 0.6619], ["O", 0.0064, 0.1321, 0.914], ["Al", 0.4484, 0.3765, 0.8821], ["O", 0.9747, 0.0742, 0.7573], ["O", 0.5473, 0.5564, 0.8915], ["O", 0.0579, 0.5798, 0.7161], ["O", 0.0112, 0.8139, 0.7045], ["O", 0.8458, 0.6247, 0.8759], ["O", 0.7456, 0.0045, 0.9061], ["O", 0.0026, 0.2606, 0.8002], ["O", 0.5197, 0.4541, 0.7304], ["Al", 0.7482, 0.8298, 0.8385], ["O", 0.5292, 0.7992, 0.7008], ["O", 0.4922, 0.7487, 0.9203], ["O", 0.8233, 0.1246, 0.6577], ["O", 0.4609, 0.9635, 0.9593], ["O", 0.2329, 0.3373, 0.7451], ["O", 0.2995, 0.0105, 0.6987], ["O", 0.3026, 0.5253, 0.6935], ["Al", 0.135, 0.4247, 0.6774], ["La", 0.2991, 0.9999, 0.9266], ["Al", 0.848, 0.0417, 0.9406], ["Al", 0.4563, 0.6606, 0.6725], ["Al", 0.9038, 0.565, 0.8463], ["La", 0.3604, 0.3315, 0.6903], ["O", 0.1816, 0.6379, 0.7878], ["Al", 0.1439, 0.1509, 0.7403], ["La", 0.6544, 0.1795, 0.8777], ["O", 0.9925, 0.5144, 0.9609], ["O", 0.1616, 0.8607, 0.6553], ["La", 0.8351, 0.3809, 0.689], ["O", 0.7929, 0.9474, 0.8064], ["O", 0.8539, 0.3753, 0.9075], ["O", 0.2282, 0.9147, 0.8076], ["O", 0.0073, 0.2955, 0.7009], ["Al", 0.9702, 0.0878, 0.7977], ["Al", 0.404, 0.4805, 0.7534], ["N", 0.6611, 0.9802, 0.7517], ["Al", 0.9185, 0.8278, 0.9426], ["Al", 0.9773, 0.1306, 0.6801], ["O", 0.1338, 0.4391, 0.9122], ["O", 0.3213, 0.2898, 0.9088], ["La", 0.3476, 0.2045, 0.8004]]}, "structure_after_r2scan": {"lattice_angstrom": [[9.567, 5.524, 0.0], [-9.567, 5.524, 0.0], [0.0, 0.0, 45.477]], "sites_fractional": [["Ga", 0.0059, 0.4978, 0.6172], ["Ga", 0.1645, 0.8357, 0.6162], ["Ga", 0.9984, 0.9936, 0.6174], ["Ga", 0.1644, 0.3247, 0.6158], ["Ga", 0.3318, 0.6692, 0.6131], ["Ga", 0.3375, 0.1665, 0.6164], ["Ga", 0.5023, 0.5043, 0.6181], ["Ga", 0.6671, 0.8292, 0.6143], ["Ga", 0.503, 0.9961, 0.618], ["Ga", 0.6635, 0.3277, 0.6179], ["Ga", 0.8341, 0.6564, 0.6182], ["Ga", 0.8314, 0.1607, 0.6169], ["N", 0.1636, 0.668, 0.602], ["N", 0.3387, 0.9996, 0.6032], ["N", 0.1674, 0.16, 0.6028], ["N", 0.3313, 0.4971, 0.6033], ["N", 0.503, 0.8347, 0.6013], ["N", 0.5021, 0.3379, 0.6033], ["N", 0.6693, 0.6631, 0.6028], ["N", 0.8349, 0.997, 0.6024], ["N", 0.6662, 0.1622, 0.603], ["N", 0.8348, 0.4906, 0.6035], ["N", 0.9948, 0.8276, 0.6026], ["N", 0.9988, 0.3275, 0.6029], ["Ga", 0.1652, 0.6669, 0.5594], ["Ga", 0.3347, 0.9999, 0.5601], ["Ga", 0.1666, 0.1652, 0.5599], ["Ga", 0.3335, 0.499, 0.5599], ["Ga", 0.501, 0.835, 0.559], ["Ga", 0.5008, 0.3346, 0.5603], ["Ga", 0.6673, 0.6656, 0.56], ["Ga", 0.8342, 0.0001, 0.5597], ["Ga", 0.6665, 0.166, 0.5602], ["Ga", 0.8335, 0.4986, 0.5605], ["Ga", 0.9986, 0.8324, 0.56], ["Ga", 0.9994, 0.3326, 0.5599], ["N", 0.0, 0.5, 0.5458], ["N", 0.1667, 0.8333, 0.5458], ["N", 0.0, 0.0, 0.5458], ["N", 0.1667, 0.3333, 0.5458], ["N", 0.3333, 0.6667, 0.5458], ["N", 0.3333, 0.1667, 0.5458], ["N", 0.5, 0.5, 0.5458], ["N", 0.6667, 0.8333, 0.5458], ["N", 0.5, 0.0, 0.5458], ["N", 0.6667, 0.3333, 0.5458], ["N", 0.8333, 0.6667, 0.5458], ["N", 0.8333, 0.1667, 0.5458], ["Ga", 0.0, 0.5, 0.5027], ["Ga", 0.1667, 0.8333, 0.5027], ["Ga", 0.0, 0.0, 0.5027], ["Ga", 0.1667, 0.3333, 0.5027], ["Ga", 0.3333, 0.6667, 0.5027], ["Ga", 0.3333, 0.1667, 0.5027], ["Ga", 0.5, 0.5, 0.5027], ["Ga", 0.6667, 0.8333, 0.5027], ["Ga", 0.5, 0.0, 0.5027], ["Ga", 0.6667, 0.3333, 0.5027], ["Ga", 0.8333, 0.6667, 0.5027], ["Ga", 0.8333, 0.1667, 0.5027], ["N", 0.1667, 0.6667, 0.4887], ["N", 0.3333, 1.0, 0.4887], ["N", 0.1667, 0.1667, 0.4887], ["N", 0.3333, 0.5, 0.4887], ["N", 0.5, 0.8333, 0.4887], ["N", 0.5, 0.3333, 0.4887], ["N", 0.6667, 0.6667, 0.4887], ["N", 0.8333, 1.0, 0.4887], ["N", 0.6667, 0.1667, 0.4887], ["N", 0.8333, 0.5, 0.4887], ["N", 0.0, 0.8333, 0.4887], ["N", 1.0, 0.3333, 0.4887], ["Ga", 0.1667, 0.6667, 0.4456], ["Ga", 0.3333, 1.0, 0.4456], ["Ga", 0.1667, 0.1667, 0.4456], ["Ga", 0.3333, 0.5, 0.4456], ["Ga", 0.5, 0.8333, 0.4456], ["Ga", 0.5, 0.3333, 0.4456], ["Ga", 0.6667, 0.6667, 0.4456], ["Ga", 0.8333, 1.0, 0.4456], ["Ga", 0.6667, 0.1667, 0.4456], ["Ga", 0.8333, 0.5, 0.4456], ["Ga", 0.0, 0.8333, 0.4456], ["Ga", 1.0, 0.3333, 0.4456], ["N", 0.0, 0.5, 0.4316], ["N", 0.1667, 0.8333, 0.4316], ["N", 0.0, 0.0, 0.4316], ["N", 0.1667, 0.3333, 0.4316], ["N", 0.3333, 0.6667, 0.4316], ["N", 0.3333, 0.1667, 0.4316], ["N", 0.5, 0.5, 0.4316], ["N", 0.6667, 0.8333, 0.4316], ["N", 0.5, 0.0, 0.4316], ["N", 0.6667, 0.3333, 0.4316], ["N", 0.8333, 0.6667, 0.4316], ["N", 0.8333, 0.1667, 0.4316], ["Ga", 0.0, 0.5, 0.3885], ["Ga", 0.1667, 0.8333, 0.3885], ["Ga", 0.0, 0.0, 0.3885], ["Ga", 0.1667, 0.3333, 0.3885], ["Ga", 0.3333, 0.6667, 0.3885], ["Ga", 0.3333, 0.1667, 0.3885], ["Ga", 0.5, 0.5, 0.3885], ["Ga", 0.6667, 0.8333, 0.3885], ["Ga", 0.5, 0.0, 0.3885], ["Ga", 0.6667, 0.3333, 0.3885], ["Ga", 0.8333, 0.6667, 0.3885], ["Ga", 0.8333, 0.1667, 0.3885], ["N", 0.1667, 0.6667, 0.3745], ["N", 0.3333, 1.0, 0.3745], ["N", 0.1667, 0.1667, 0.3745], ["N", 0.3333, 0.5, 0.3745], ["N", 0.5, 0.8333, 0.3745], ["N", 0.5, 0.3333, 0.3745], ["N", 0.6667, 0.6667, 0.3745], ["N", 0.8333, 1.0, 0.3745], ["N", 0.6667, 0.1667, 0.3745], ["N", 0.8333, 0.5, 0.3745], ["N", 0.0, 0.8333, 0.3745], ["N", 1.0, 0.3333, 0.3745], ["H", 0.3333, 1.0, 0.352], ["H", 0.1667, 0.1667, 0.352], ["H", 0.3333, 0.5, 0.352], ["H", 0.5, 0.8333, 0.352], ["H", 0.6667, 0.6667, 0.352], ["H", 0.6667, 0.1667, 0.352], ["H", 0.8333, 0.5, 0.352], ["H", 0.0, 0.8333, 0.352], ["H", 1.0, 0.3333, 0.352], ["Ga", 0.9975, 0.5039, 0.003], ["Ga", 0.1668, 0.8397, 0.0038], ["Ga", 0.9935, 0.0007, 0.0018], ["Ga", 0.1696, 0.3357, 0.0012], ["Ga", 0.3283, 0.6644, 0.9978], ["Ga", 0.334, 0.1677, 0.0018], ["Ga", 0.504, 0.5032, 0.998], ["Ga", 0.6668, 0.8487, 0.9982], ["Ga", 0.4961, 0.9984, 0.9982], ["Ga", 0.6655, 0.3332, 0.9992], ["Ga", 0.8326, 0.6679, 0.0013], ["Ga", 0.8411, 0.176, 0.9983], ["N", 0.1668, 0.6691, 0.0148], ["N", 0.3358, 0.004, 0.0154], ["N", 0.164, 0.1659, 0.0145], ["N", 0.337, 0.5035, 0.0131], ["N", 0.4937, 0.8304, 0.013], ["N", 0.5023, 0.3368, 0.0141], ["N", 0.6657, 0.6757, 0.0121], ["N", 0.832, 0.0081, 0.0151], ["N", 0.6674, 0.166, 0.0125], ["N", 0.8295, 0.5006, 0.0153], ["N", 0.9971, 0.8365, 0.0154], ["N", 0.0053, 0.3403, 0.0147], ["Ga", 0.1676, 0.6666, 0.0574], ["Ga", 0.3349, 0.0011, 0.0576], ["Ga", 0.1662, 0.1663, 0.0573], ["Ga", 0.3347, 0.5014, 0.0564], ["Ga", 0.499, 0.8327, 0.0561], ["Ga", 0.5012, 0.3344, 0.0568], ["Ga", 0.6658, 0.6683, 0.056], ["Ga", 0.8325, 0.0011, 0.0573], ["Ga", 0.6668, 0.1662, 0.0559], ["Ga", 0.8321, 0.4997, 0.0576], ["Ga", 0.9992, 0.8337, 0.0578], ["Ga", 0.0003, 0.3333, 0.0574], ["N", 0.0, 0.5, 0.0712], ["N", 0.1667, 0.8333, 0.0712], ["N", 0.0, 0.0, 0.0712], ["N", 0.1667, 0.3333, 0.0712], ["N", 0.3333, 0.6667, 0.0712], ["N", 0.3333, 0.1667, 0.0712], ["N", 0.5, 0.5, 0.0712], ["N", 0.6667, 0.8333, 0.0712], ["N", 0.5, 0.0, 0.0712], ["N", 0.6667, 0.3333, 0.0712], ["N", 0.8333, 0.6667, 0.0712], ["N", 0.8333, 0.1667, 0.0712], ["Ga", 0.0, 0.5, 0.1142], ["Ga", 0.1667, 0.8333, 0.1142], ["Ga", 0.0, 0.0, 0.1142], ["Ga", 0.1667, 0.3333, 0.1142], ["Ga", 0.3333, 0.6667, 0.1142], ["Ga", 0.3333, 0.1667, 0.1142], ["Ga", 0.5, 0.5, 0.1142], ["Ga", 0.6667, 0.8333, 0.1142], ["Ga", 0.5, 0.0, 0.1142], ["Ga", 0.6667, 0.3333, 0.1142], ["Ga", 0.8333, 0.6667, 0.1142], ["Ga", 0.8333, 0.1667, 0.1142], ["N", 0.1667, 0.6667, 0.1283], ["N", 0.3333, 1.0, 0.1283], ["N", 0.1667, 0.1667, 0.1283], ["N", 0.3333, 0.5, 0.1283], ["N", 0.5, 0.8333, 0.1283], ["N", 0.5, 0.3333, 0.1283], ["N", 0.6667, 0.6667, 0.1283], ["N", 0.8333, 1.0, 0.1283], ["N", 0.6667, 0.1667, 0.1283], ["N", 0.8333, 0.5, 0.1283], ["N", 0.0, 0.8333, 0.1283], ["N", 1.0, 0.3333, 0.1283], ["Ga", 0.1667, 0.6667, 0.1713], ["Ga", 0.3333, 1.0, 0.1713], ["Ga", 0.1667, 0.1667, 0.1713], ["Ga", 0.3333, 0.5, 0.1713], ["Ga", 0.5, 0.8333, 0.1713], ["Ga", 0.5, 0.3333, 0.1713], ["Ga", 0.6667, 0.6667, 0.1713], ["Ga", 0.8333, 1.0, 0.1713], ["Ga", 0.6667, 0.1667, 0.1713], ["Ga", 0.8333, 0.5, 0.1713], ["Ga", 0.0, 0.8333, 0.1713], ["Ga", 1.0, 0.3333, 0.1713], ["N", 0.0, 0.5, 0.1854], ["N", 0.1667, 0.8333, 0.1854], ["N", 0.0, 0.0, 0.1854], ["N", 0.1667, 0.3333, 0.1854], ["N", 0.3333, 0.6667, 0.1854], ["N", 0.3333, 0.1667, 0.1854], ["N", 0.5, 0.5, 0.1854], ["N", 0.6667, 0.8333, 0.1854], ["N", 0.5, 0.0, 0.1854], ["N", 0.6667, 0.3333, 0.1854], ["N", 0.8333, 0.6667, 0.1854], ["N", 0.8333, 0.1667, 0.1854], ["Ga", 0.0, 0.5, 0.2284], ["Ga", 0.1667, 0.8333, 0.2284], ["Ga", 0.0, 0.0, 0.2284], ["Ga", 0.1667, 0.3333, 0.2284], ["Ga", 0.3333, 0.6667, 0.2284], ["Ga", 0.3333, 0.1667, 0.2284], ["Ga", 0.5, 0.5, 0.2284], ["Ga", 0.6667, 0.8333, 0.2284], ["Ga", 0.5, 0.0, 0.2284], ["Ga", 0.6667, 0.3333, 0.2284], ["Ga", 0.8333, 0.6667, 0.2284], ["Ga", 0.8333, 0.1667, 0.2284], ["N", 0.1667, 0.6667, 0.2425], ["N", 0.3333, 1.0, 0.2425], ["N", 0.1667, 0.1667, 0.2425], ["N", 0.3333, 0.5, 0.2425], ["N", 0.5, 0.8333, 0.2425], ["N", 0.5, 0.3333, 0.2425], ["N", 0.6667, 0.6667, 0.2425], ["N", 0.8333, 1.0, 0.2425], ["N", 0.6667, 0.1667, 0.2425], ["N", 0.8333, 0.5, 0.2425], ["N", 0.0, 0.8333, 0.2425], ["N", 1.0, 0.3333, 0.2425], ["H", 0.3333, 1.0, 0.2649], ["H", 0.1667, 0.1667, 0.2649], ["H", 0.3333, 0.5, 0.2649], ["H", 0.5, 0.8333, 0.2649], ["H", 0.6667, 0.6667, 0.2649], ["H", 0.6667, 0.1667, 0.2649], ["H", 0.8333, 0.5, 0.2649], ["H", 0.0, 0.8333, 0.2649], ["H", 1.0, 0.3333, 0.2649], ["O", 0.6974, 0.342, 0.9591], ["O", 0.1911, 0.7239, 0.9136], ["O", 0.0368, 0.869, 0.9173], ["Al", 0.0547, 0.9057, 0.8345], ["Al", 0.296, 0.6299, 0.916], ["Al", 0.8949, 0.0766, 0.8814], ["Al", 0.8513, 0.3533, 0.946], ["O", 0.154, 0.8282, 0.964], ["O", 0.4323, 0.4548, 0.7887], ["La", 0.7625, 0.7263, 0.6902], ["Al", 0.4904, 0.8277, 0.7384], ["Al", 0.3449, 0.322, 0.9458], ["N", 0.8004, 0.3195, 0.7426], ["Al", 0.4704, 0.5272, 0.8243], ["O", 0.4974, 0.5368, 0.6596], ["O", 0.3669, 0.8834, 0.7357], ["O", 0.4038, 0.3715, 0.844], ["Al", 0.4842, 0.1399, 0.6764], ["Al", 0.6442, 0.98, 0.7931], ["N", 0.5457, 0.2066, 0.7151], ["O", 0.8126, 0.995, 0.7009], ["O", 0.3043, 0.6463, 0.8771], ["O", 0.41, 0.6563, 0.7574], ["N", 0.9065, 0.2346, 0.8634], ["N", 0.9046, 0.9224, 0.8594], ["Al", 0.3866, 0.9586, 0.8208], ["O", 0.498, 0.4712, 0.9577], ["O", 0.9899, 0.72, 0.7634], ["O", 0.6516, 0.6602, 0.823], ["O", 0.105, 0.8443, 0.8658], ["O", 0.9951, 0.9948, 0.6585], ["O", 0.1983, 0.3275, 0.9607], ["Al", 0.3784, 0.0568, 0.7364], ["O", 0.6366, 0.2882, 0.6575], ["Al", 0.0981, 0.7459, 0.7931], ["Al", 0.6366, 0.3796, 0.7383], ["O", 0.8353, 0.6702, 0.9612], ["O", 0.7741, 0.7766, 0.9137], ["La", 0.7533, 0.6376, 0.7798], ["La", 0.0287, 0.4045, 0.7542], ["N", 0.7993, 0.3957, 0.8268], ["O", 0.7561, 0.7858, 0.7432], ["Al", 0.1329, 0.6736, 0.9501], ["Al", 0.8777, 0.2787, 0.826], ["O", 0.628, 0.3862, 0.7779], ["Al", 0.9664, 0.672, 0.7272], ["N", 0.8957, 0.2202, 0.9567], ["O", 0.6785, 0.9258, 0.9602], ["O", 0.3326, 0.1704, 0.9614], ["Al", 0.9918, 0.4055, 0.8845], ["Al", 0.6662, 0.9669, 0.6752], ["Al", 0.424, 0.754, 0.8498], ["O", 0.4895, 0.0069, 0.9049], ["O", 0.0407, 0.494, 0.6575], ["O", 0.9585, 0.7171, 0.8192], ["O", 0.1446, 0.2979, 0.6567], ["La", 0.6973, 0.5085, 0.9214], ["N", 0.4714, 0.8634, 0.8067], ["O", 0.5994, 0.8085, 0.8625], ["O", 0.6415, 0.8174, 0.6549], ["Al", 0.1227, 0.9683, 0.6821], ["Al", 0.6466, 0.2668, 0.803], ["O", 0.4849, 0.1466, 0.8266], ["O", 0.5072, 0.119, 0.7697], ["Al", 0.935, 0.8064, 0.8855], ["O", 0.0866, 0.0561, 0.8123], ["O", 0.1141, 0.1187, 0.7026], ["O", 0.715, 0.1481, 0.808], ["Al", 0.8018, 0.9603, 0.7395], ["O", 0.341, 0.8595, 0.8536], ["Al", 0.6061, 0.7347, 0.8987], ["O", 0.8207, 0.6183, 0.6574], ["Al", 0.6461, 0.1485, 0.7444], ["Al", 0.5549, 0.9313, 0.932], ["Al", 0.1866, 0.731, 0.8737], ["O", 0.039, 0.5612, 0.8628], ["O", 0.3435, 0.7026, 0.6523], ["O", 0.5552, 0.3168, 0.89], ["O", 0.3605, 0.1782, 0.6567], ["O", 0.7819, 0.5477, 0.7229], ["O", 0.9387, 0.9746, 0.9621], ["Al", 0.0697, 0.2885, 0.9344], ["Al", 0.3481, 0.6889, 0.7925], ["O", 0.2706, 0.6366, 0.9576], ["La", 0.2444, 0.7729, 0.6901], ["O", 0.2622, 0.1099, 0.7525], ["O", 0.3709, 0.6091, 0.8241], ["O", 0.5247, 0.0056, 0.6621], ["O", 0.9955, 0.132, 0.9141], ["Al", 0.4365, 0.3766, 0.8821], ["O", 0.9681, 0.0747, 0.7575], ["O", 0.5338, 0.555, 0.8921], ["O", 0.0532, 0.5831, 0.7167], ["O", 0.0081, 0.8161, 0.7046], ["O", 0.8362, 0.6258, 0.876], ["O", 0.7343, 0.0081, 0.907], ["O", 0.9893, 0.2606, 0.8], ["O", 0.5124, 0.4566, 0.7306], ["Al", 0.7383, 0.8312, 0.8388], ["O", 0.5241, 0.8015, 0.7011], ["O", 0.4837, 0.7509, 0.9207], ["O", 0.82, 0.1272, 0.6577], ["O", 0.4613, 0.9724, 0.9589], ["O", 0.2252, 0.3374, 0.7457], ["O", 0.2956, 0.0135, 0.6991], ["O", 0.2974, 0.5279, 0.6942], ["Al", 0.1305, 0.4272, 0.6778], ["La", 0.2916, 0.0006, 0.9262], ["Al", 0.8403, 0.0432, 0.9408], ["Al", 0.4509, 0.6631, 0.6731], ["Al", 0.8912, 0.564, 0.8461], ["La", 0.356, 0.3341, 0.6907], ["O", 0.1712, 0.6388, 0.788], ["Al", 0.1372, 0.1511, 0.7406], ["La", 0.6441, 0.1808, 0.8768], ["O", 0.9865, 0.5156, 0.9612], ["O", 0.1601, 0.8658, 0.6554], ["La", 0.8295, 0.3832, 0.6892], ["O", 0.7828, 0.9465, 0.8063], ["O", 0.8457, 0.3783, 0.9077], ["O", 0.2162, 0.9153, 0.8077], ["O", 0.0032, 0.2974, 0.701], ["Al", 0.9592, 0.0885, 0.7978], ["Al", 0.3962, 0.4832, 0.7533], ["N", 0.6556, 0.9836, 0.7519], ["Al", 0.9068, 0.8265, 0.9425], ["Al", 0.9736, 0.1337, 0.6801], ["O", 0.1244, 0.4402, 0.9121], ["O", 0.3097, 0.2869, 0.9088], ["La", 0.336, 0.2084, 0.8013]]}, "definitions": "The barrier for holes is the channel's valence edge less the insulator's, and that for electrons is the insulator's conduction edge less the channel's. By our own rule, the glass's valence edge passes over one filled level for every 20 anions, which in oxides usually puts it 0.2 to 0.7 eV under the highest, and with nitrogen can put it further. Its conduction edge passes over up to as many empty levels that are spread over fewer than ten atoms.", "run_times": ["r²SCAN and HSE06 on the channel's crystal (4 atoms): 11 s on 16 vCPUs (Intel Xeon).", "melt, quench and vibrations of the glass with PET-MAD, 6 runs (119 atoms): 2,115 to 2,986 s each on 4 vCPUs (AMD EPYC).", "r²SCAN relaxation of the glass in the DFT code, 6 runs (119 atoms): 198 to 490 s each on 16 vCPUs (AMD EPYC, Intel Xeon).", "levels of the glass in the DFT code, once with HSE06 and twice with dielectric-dependent PBE0, 6 runs (119 atoms): 225 to 954 s each on 16 vCPUs (AMD EPYC, Intel Xeon).", "melt and quench of the insulator on the channel with PET-MAD, 10 runs (298 atoms): 746 to 1,863 s each on 16 vCPUs (AMD EPYC, Intel Xeon).", "r²SCAN relaxation of the stack in the DFT code, 10 runs (388 atoms): 363 to 1,277 s each on 16 vCPUs (AMD EPYC, Intel Xeon)."]}